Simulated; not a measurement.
{"formula": "MoBr3", "space_group": "P6_3/mcm", "property": "magnetic ground state among collinear orders", "method": {"name": "r²SCAN+U+rVV10 (U = 2.7 eV on Mo)", "program": "dft", "known_error": "On oxides and halides with a U in our tests, it told rightly whether a magnet has a net moment or is an antiferromagnet in 158 of 184, missed measured ordered moments by 0.3 μB on average, and gave an order to 10 of 11 that really have none. Its competing phases and elements may have used one too. Put on one zero, their energies agreed within 0.13 meV per atom in nine of ten, but about one magnetic run in fifty ended in another state."}, "notes": ["The moments are spins alone, and a site's is that within a sphere whose radius is about 0.4 of its atom's shortest bond. That holds only a third to three quarters of a 4d or 5d ion's spin.", "A real form can lie above another if it is made at high pressure or temperature. DFT can also misrank two forms, as r²SCAN puts rutile above anatase, and hcp Co above bcc."], "caution": "Some of these results are doubtful; see the notes after them.", "values": {"magnetic_order": "antiferromagnetic", "kind_of_order_is_decided_in_this_method": true, "net_moment_μB_per_formula_unit": 0.0, "site_moments_μB": {"Mo": [2.25, -2.25]}, "list_of_orders": [{"order": "the ground state's order (spins opposed in all of the Mo–Mo pairs at 3.32 Å and none at 6.53 Å)", "energy_meV_per_magnetic_atom": -102}, {"order": "spins opposed in all of the Mo–Mo pairs at 3.32 Å and 1/3 at 6.53 Å", "energy_meV_per_magnetic_atom": -101}, {"order": "spins opposed in all of the Mo–Mo pairs at 3.32 Å and 2/3 at 6.53 Å", "energy_meV_per_magnetic_atom": -101}, {"order": "spins opposed in half of the Mo–Mo pairs at 3.32 Å and none at 6.53 Å", "energy_meV_per_magnetic_atom": -52}, {"order": "parallel spins", "energy_meV_per_magnetic_atom": 0}]}, "structure": {"cell": {"a": 6.558, "c": 6.422}, "sites": [["Mo", "2b", 0, 0, 0], ["Br", "6g", 0.3158, 0, 0.25]], "relaxed_in": "r²SCAN+U+rVV10 (U = 2.7 eV on Mo)", "starting_structure": "a measured one from the Crystallography Open Database"}, "measured": ["Measurements find no magnetic order, at 5 K, by inelastic neutron scattering, on a powder, for the crystal whose published structure has space group Pmmn (with a spin-singlet ground state; Teeter et al., arXiv:2510.12613, 2025)."], "ground_state": {"method": "r²SCAN+U+rVV10", "program": "dft", "energy_above_hull_meV_per_atom": 31}, "notes_on_the_results": {"notes": ["By their coarse meshes of k-points, the list's energies can be several meV off.", "The crystal's relaxation began in space group Pmmn with 16 atoms in the primitive cell, and ended within 0.03 Å of the higher symmetry of space group P6_3/mcm.", "The crystal lies 31 meV per atom above another structure of this formula, one built by analogy with a form of CrBr₃, in space group R-3.", "Spins are opposed in all of the Mo–Mo pairs at 3.21 Å. The spins form alternating (001) layers, 3.2 Å apart.", "This is the lowest state found from 14 collinear starts. The list's distances and energies, per Mo, are from rougher runs with fewer k-points, on the structure relaxed from parallel spins. With the two compared states relaxed and with the full k-points, this state lies 128 meV per Mo below parallel spins. The list leaves out further states, from −52 up.", "The gap in r²SCAN+U+rVV10 may be too narrow, but a U on Mo or W can also open a gap in a crystal that is really a metal.", "A U works against bonds between atoms of Mo or W, and favours moments in their place: in our tests with r²SCAN, it removed the pairs of MoO₂'s measured structure, and took the real La₂Mo₂O₇ from 9 to 67 meV per atom above the hull. Here such atoms have moments and lie near enough to bond, so those moments, the structure and any gap may be false, and the crystal may seem more stable than it is."]}}